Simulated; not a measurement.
{"material": "amorphous SiO₂/largely crystalline HfO₂ with an oxide layer of 75% Sn and 25% W", "family": "dipole layers between amorphous silica and largely crystalline hafnia", "design": {"dopant": "Sn", "codopant": "W", "share": 25}, "added_cations_1e14_per_cm2": {"Sn": 5.44, "W": 1.81}, "method": "Learned potentials made this structure. NEP89 quenched the two films, and PET-MAD relaxed them, and then, with every mass set to 25 u, melted the middle of the stack at 5000 K, held it at 3200 K for 4.5 ps, cooled it to 1400 K in 9 ps and then to 100 K, and relaxed it. r²SCAN at 500 eV (PAW, Γ point, dipole correction) then relaxed it for up to 12 steps, towards 0.12 eV/Å. Atoms tagged 0 stayed where the potentials put them, and those tagged 2 moved as one body. The undoped stacks' and crystalline oxides' values were calculated beforehand in the DFT code, with the same PAW files. A threshold shift is the vacuum step of a blank, which is the same stack with a layer of HfO₂, less this stack's.", "check_against_measurements": "This method missed its check: for six elements, differences between mean shifts were 0.32 V off, where 0.25 was allowed and predicting no change gives 0.44. That supports a large change's direction, and not its size. The other quantities are unchecked. No measured shift was compared for Sn. No measured shift was compared for W.", "limits": "There is no silicon channel, gate metal or fixed charge, and the layer was put at the interface by hand. The potentials have no explicit long-range electrostatics. PET-MAD's energies favour large dipoles more than r²SCAN's do, so it probably exaggerates differences between layers. The slab's free faces can set its gap. The melt's height is fixed by an assumed volume for each oxide, which the added thickness mostly repeats.", "note": "This is one small glass. Its step scatters from glass to glass by 0.6 to 1.2 V, depending on the layer, so only the mean of many is a prediction. A state's shares are as the DFT code divides it among the atoms, and another division would give other shares.", "zero_of_the_shifts": "The blank only adds HfO₂ to HfO₂, which should shift nothing, yet its vacuum step lies 0.26 ± 0.05 V from that of the stack with no layer, for an unknown cause. So the zero of these shifts is unsure by about that much, and those from the blank were mostly more negative than the measured ones. This layer's mean shift is negative from the blank and positive from the stack with no layer, so the calculation doesn't show which way it moves a threshold.", "threshold_shift_of_all_cells_V": {"mean": -0.111, "standard_error": 0.076, "cells": 116, "mean_from_the_stack_with_no_layer": 0.153}, "r2SCAN": {"vacuum_step_hafnia_less_silica_eV": -1.559, "slab_gap_eV": 2.969, "highest_filled_state_shares": {"Si": 0.0, "O": 0.94, "Hf": 0.06, "Sn": 0.0, "W": 0.0}, "lowest_empty_state_shares": {"Si": 0.0, "O": 0.41, "Hf": 0.04, "Sn": 0.04, "W": 0.51}, "threshold_shift_V": -0.046, "largest_force_left_eV_per_angstrom": 0.111, "dopants": {"Sn": {"effective_coordination_number": 4.43, "oxygen_bond_angstrom": 1.984, "share_of_its_oxygens_on_Si": 0.42, "share_of_its_oxygens_on_Hf": 0.46}, "W": {"effective_coordination_number": 4.52, "oxygen_bond_angstrom": 1.848, "share_of_its_oxygens_on_Si": 0.0, "share_of_its_oxygens_on_Hf": 0.7}}, "Si_O_Si_bridges": 43, "oxygens_on_one_Si": 10, "O_O_bonds": 0}, "structure_from_the_learned_potentials": {"cell_angstrom": [10.5, 10.5, 30.0], "elements": "Si Si O O Si O O Si O Si Si Si O O O O Si Si O O O O Si O O O O O Si O Si O O O O O Si O Si O Si O O O O O O O O O Si O Si Si Si Si O Si O O O O O Si Si O O O O O O Si O Hf O Hf O O O O O O O O O Hf O Hf Hf O O O O O O Hf Hf O Hf Hf O O O O O O Hf Hf O Hf Hf Hf O O Hf O Hf O O Hf O Hf O O Hf Hf O Hf O O O O O O Hf O O O O Hf O Hf O O Sn W O O O O O Sn O Sn O Sn O O O O Sn O O O O O W O Sn O", "tags": "01100001000110100010110101011010010101101011100000010111000111101101010122212111112121121221121211112112222111212221222222221211222111221122111111111111111111111111111111", "positions_angstrom": [[4.136, 7.156, 6.575], [7.113, 0.229, 11.261], [7.586, 1.732, 10.796], [8.192, 3.64, 8.893], [0.783, 10.255, 6.227], [3.46, 0.611, 9.259], [5.888, 6.121, 8.794], [4.32, 6.143, 11.858], [10.328, 5.417, 8.172], [1.398, 2.364, 6.721], [1.23, 7.497, 6.146], [7.024, 6.552, 12.653], [7.862, 9.506, 10.543], [1.045, 3.868, 6.297], [2.132, 3.143, 9.913], [9.166, 0.664, 9.092], [3.33, 0.616, 7.652], [4.938, 7.411, 9.19], [5.799, 5.595, 12.228], [4.761, 0.127, 7.112], [1.803, 5.304, 15.754], [7.744, 4.304, 15.818], [5.347, 4.935, 7.772], [3.746, 6.669, 13.258], [4.253, 4.158, 8.681], [7.68, 7.035, 11.272], [7.31, 9.97, 7.328], [1.03, 6.724, 10.375], [8.691, 8.136, 10.667], [4.71, 5.647, 6.456], [8.705, 2.239, 9.752], [0.608, 2.029, 8.102], [0.932, 1.259, 5.592], [1.054, 0.736, 10.576], [3.703, 7.352, 8.134], [3.508, 4.928, 11.17], [5.804, 9.42, 7.396], [4.561, 2.544, 10.691], [8.547, 4.475, 14.4], [8.168, 1.87, 6.946], [0.903, 2.123, 9.741], [9.794, 10.191, 6.823], [7.378, 0.112, 12.85], [5.552, 0.132, 10.9], [1.022, 6.867, 13.117], [0.265, 6.257, 5.703], [1.03, 7.616, 7.776], [5.348, 8.243, 6.328], [2.071, 10.156, 7.245], [5.714, 8.797, 8.9], [7.937, 3.423, 7.32], [10.074, 2.786, 10.398], [8.584, 0.428, 7.57], [1.735, 0.016, 11.874], [3.624, 3.728, 10.103], [0.868, 7.668, 11.736], [6.418, 3.913, 7.143], [10.377, 4.962, 6.61], [2.784, 7.264, 5.718], [4.46, 7.325, 10.732], [9.891, 8.343, 11.726], [8.432, 3.107, 13.555], [0.354, 0.253, 16.901], [0.256, 6.779, 8.941], [4.208, 0.966, 10.676], [8.036, 5.698, 13.537], [2.973, 2.084, 7.022], [9.35, 7.593, 9.285], [0.846, 8.879, 5.376], [10.047, 4.908, 14.773], [8.918, 4.305, 6.365], [0.68, 4.104, 15.581], [3.585, 0.236, 24.56], [10.205, 7.234, 23.097], [6.071, 1.984, 22.796], [6.062, 7.192, 19.121], [6.069, 5.483, 22.804], [2.036, 8.422, 15.744], [7.479, 0.45, 20.431], [9.212, 0.728, 15.26], [4.664, 3.868, 20.983], [2.207, 9.444, 18.537], [0.82, 8.982, 22.804], [4.595, 8.706, 18.79], [0.818, 5.485, 22.81], [8.668, 5.596, 20.56], [10.067, 1.983, 19.105], [2.292, 1.985, 24.188], [5.869, 0.018, 19.22], [8.834, 3.733, 24.565], [8.794, 1.989, 22.601], [4.836, 9.076, 15.563], [10.019, 0.087, 20.908], [3.547, 1.991, 22.604], [5.959, 1.774, 14.984], [10.205, 3.734, 23.093], [3.367, 1.978, 20.505], [4.031, 6.239, 16.138], [0.766, 3.642, 19.233], [8.576, 2.126, 20.486], [6.07, 8.983, 22.801], [7.576, 0.518, 17.419], [10.019, 3.772, 20.957], [3.546, 8.982, 22.608], [3.583, 3.733, 24.563], [8.792, 5.483, 22.608], [2.291, 5.483, 24.193], [3.233, 8.871, 20.415], [4.711, 10.495, 20.879], [8.643, 8.952, 20.479], [2.291, 8.982, 24.192], [0.824, 0.322, 19.216], [8.834, 0.236, 24.555], [8.832, 7.234, 24.567], [7.54, 8.982, 24.189], [9.85, 7.303, 20.931], [10.208, 0.234, 23.088], [6.392, 3.732, 24.614], [3.542, 5.483, 22.607], [7.542, 1.985, 24.185], [3.582, 7.233, 24.561], [4.958, 0.234, 23.09], [6.395, 0.236, 24.614], [1.142, 3.732, 24.62], [3.254, 5.584, 20.52], [7.54, 5.482, 24.191], [7.29, 5.408, 18.883], [5.973, 3.822, 19.413], [1.145, 0.235, 24.614], [1.142, 7.236, 24.624], [6.392, 7.234, 24.617], [8.308, 8.742, 15.997], [4.705, 7.188, 20.903], [2.201, 0.221, 20.733], [4.954, 3.733, 23.089], [8.794, 8.98, 22.606], [2.187, 3.777, 20.682], [2.166, 7.198, 20.437], [0.82, 1.986, 22.801], [4.955, 7.232, 23.091], [5.151, 3.673, 17.352], [4.558, 1.9, 16.294], [7.388, 7.185, 20.688], [2.089, 1.988, 18.869], [6.386, 7.951, 15.532], [8.968, 10.121, 16.921], [3.147, 3.365, 16.138], [1.895, 8.922, 11.612], [0.036, 3.656, 17.026], [2.267, 4.958, 18.387], [9.829, 5.188, 18.876], [3.4, 9.388, 16.902], [6.59, 7.785, 13.616], [2.344, 6.893, 14.584], [3.232, 0.636, 11.923], [7.687, 1.446, 14.189], [5.1, 1.993, 19.415], [2.918, 0.664, 15.791], [7.663, 2.829, 18.582], [6.463, 6.946, 17.134], [8.572, 4.301, 17.583], [9.631, 9.504, 18.581], [7.138, 8.923, 19.01], [4.739, 0.404, 17.54], [4.607, 5.516, 18.867], [1.029, 2.796, 14.718], [3.602, 4.839, 17.12], [0.945, 0.24, 13.274], [1.04, 0.892, 15.109], [7.414, 3.786, 20.895]]}, "structure_after_r2SCAN": {"cell_angstrom": [10.5, 10.5, 30.0], "elements": "Si Si O O Si O O Si O Si Si Si O O O O Si Si O O O O Si O O O O O Si O Si O O O O O Si O Si O Si O O O O O O O O O Si O Si Si Si Si O Si O O O O O Si Si O O O O O O Si O Hf O Hf O O O O O O O O O Hf O Hf Hf O O O O O O Hf Hf O Hf Hf O O O O O O Hf Hf O Hf Hf Hf O O Hf O Hf O O Hf O Hf O O Hf Hf O Hf O O O O O O Hf O O O O Hf O Hf O O Sn W O O O O O Sn O Sn O Sn O O O O Sn O O O O O W O Sn O", "tags": "01100001000110100010110101011010010101101011100000010111000111101101010122212111112121121221121211112112222111212221222222221211222111221122111111111111111111111111111111", "positions_angstrom": [[4.136, 7.156, 6.575], [7.135, 0.199, 11.226], [7.592, 1.72, 10.795], [8.192, 3.64, 8.893], [0.783, 10.255, 6.227], [3.46, 0.611, 9.259], [5.888, 6.121, 8.794], [4.4, 6.087, 11.804], [10.328, 5.417, 8.172], [1.398, 2.364, 6.721], [1.23, 7.497, 6.146], [7.13, 6.426, 12.43], [7.882, 9.496, 10.488], [1.045, 3.868, 6.297], [2.127, 3.15, 9.903], [9.166, 0.664, 9.092], [3.33, 0.616, 7.652], [4.938, 7.411, 9.19], [5.874, 5.473, 12.094], [4.761, 0.127, 7.112], [1.973, 5.3, 15.588], [7.979, 4.291, 15.533], [5.347, 4.935, 7.772], [3.915, 6.628, 13.224], [4.253, 4.158, 8.681], [7.644, 6.98, 11.021], [7.31, 9.97, 7.328], [1.006, 6.645, 10.367], [8.695, 8.121, 10.593], [4.71, 5.647, 6.456], [8.706, 2.239, 9.747], [0.608, 2.029, 8.102], [0.932, 1.259, 5.592], [1.057, 0.741, 10.527], [3.703, 7.352, 8.134], [3.507, 4.911, 11.163], [5.804, 9.42, 7.396], [4.548, 2.53, 10.699], [8.79, 4.434, 14.112], [8.168, 1.87, 6.946], [0.896, 2.14, 9.73], [9.794, 10.191, 6.823], [7.462, 0.036, 12.804], [5.57, 0.122, 10.894], [1.137, 6.886, 13.064], [0.265, 6.257, 5.703], [1.03, 7.616, 7.776], [5.348, 8.243, 6.328], [2.071, 10.156, 7.245], [5.714, 8.797, 8.9], [7.937, 3.423, 7.32], [10.07, 2.786, 10.397], [8.584, 0.428, 7.57], [1.744, -0.031, 11.776], [3.623, 3.714, 10.095], [0.86, 7.635, 11.682], [6.418, 3.913, 7.143], [10.377, 4.962, 6.61], [2.784, 7.264, 5.718], [4.488, 7.31, 10.731], [9.846, 8.225, 11.728], [8.724, 3.035, 13.31], [0.554, 0.232, 16.71], [0.256, 6.779, 8.941], [4.223, 0.948, 10.665], [8.26, 5.584, 13.168], [2.973, 2.084, 7.022], [9.397, 7.661, 9.215], [0.846, 8.879, 5.376], [10.273, 4.89, 14.508], [8.918, 4.305, 6.365], [0.896, 4.078, 15.322], [3.843, 0.181, 24.283], [10.463, 7.178, 22.82], [6.329, 1.929, 22.52], [6.298, 7.14, 18.856], [6.326, 5.428, 22.527], [2.227, 8.449, 15.599], [7.728, 0.4, 20.167], [9.39, 0.776, 15.119], [4.907, 3.839, 20.706], [2.442, 9.393, 18.315], [1.077, 8.927, 22.528], [4.828, 8.655, 18.489], [1.075, 5.429, 22.533], [8.92, 5.543, 20.282], [10.308, 1.922, 18.854], [2.55, 1.929, 23.912], [6.12, -0.023, 18.946], [9.091, 3.677, 24.288], [9.052, 1.934, 22.324], [5.055, 9.107, 15.318], [10.269, 0.011, 20.642], [3.805, 1.936, 22.328], [6.164, 1.855, 14.769], [10.462, 3.678, 22.817], [3.611, 1.93, 20.238], [4.216, 6.253, 15.965], [0.999, 3.579, 18.979], [8.806, 2.079, 20.217], [6.327, 8.928, 22.524], [7.76, 0.453, 17.242], [10.26, 3.727, 20.681], [3.803, 8.926, 22.331], [3.841, 3.678, 24.286], [9.049, 5.428, 22.332], [2.549, 5.427, 23.916], [3.483, 8.82, 20.158], [4.967, 10.42, 20.601], [8.88, 8.886, 20.22], [2.548, 8.927, 23.915], [1.064, 0.264, 18.974], [9.091, 0.181, 24.278], [9.09, 7.178, 24.29], [7.798, 8.927, 23.912], [10.093, 7.244, 20.645], [10.466, 0.179, 22.811], [6.65, 3.677, 24.338], [3.8, 5.428, 22.33], [7.8, 1.929, 23.908], [3.84, 7.178, 24.285], [5.215, 0.179, 22.814], [6.652, 0.18, 24.338], [1.4, 3.677, 24.344], [3.491, 5.527, 20.264], [7.798, 5.427, 23.915], [7.533, 5.356, 18.599], [6.212, 3.776, 19.148], [1.402, 0.179, 24.338], [1.4, 7.18, 24.348], [6.65, 7.179, 24.34], [8.497, 8.752, 15.734], [4.954, 7.147, 20.623], [2.448, 0.189, 20.49], [5.212, 3.678, 22.812], [9.052, 8.924, 22.33], [2.422, 3.712, 20.432], [2.418, 7.151, 20.205], [1.078, 1.93, 22.524], [5.212, 7.176, 22.814], [5.328, 3.612, 17.13], [4.729, 1.885, 16.03], [7.625, 7.106, 20.425], [2.337, 1.936, 18.598], [6.575, 7.942, 15.308], [9.165, 10.097, 16.704], [3.358, 3.377, 15.857], [1.855, 8.893, 11.438], [0.244, 3.568, 16.741], [2.489, 4.923, 18.169], [10.073, 5.125, 18.587], [3.636, 9.384, 16.685], [6.752, 7.65, 13.419], [2.486, 6.908, 14.48], [3.24, 0.576, 11.894], [7.883, 1.459, 14.01], [5.384, 1.94, 19.205], [3.093, 0.646, 15.571], [7.914, 2.788, 18.299], [6.718, 6.886, 16.866], [8.804, 4.259, 17.3], [9.852, 9.425, 18.324], [7.366, 8.861, 18.776], [4.935, 0.415, 17.31], [4.842, 5.476, 18.604], [1.268, 2.784, 14.443], [3.808, 4.814, 16.897], [0.958, 0.132, 13.18], [1.21, 0.904, 14.941], [7.652, 3.736, 20.627]]}, "run_times": ["melt and quench of 2 cells with the learned potential PET-MAD, 64 runs (170 atoms): 2,104 to 5,144 s each on 4 vCPUs (AMD EPYC, Intel Xeon).", "r²SCAN relaxation, 128 runs (170 atoms): 124 to 938 s each on 16 vCPUs (AMD EPYC, Intel Xeon).", "HSE06 single point, 3 runs (170 atoms): 432 to 1,078 s each on 16 vCPUs (AMD EPYC, Intel Xeon)."]}